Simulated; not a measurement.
{"formula": "SrCuO2", "space_group": "Cmcm", "property": "core-level shift in X-ray photoemission", "of": {"line": "O 1s", "reference": "IrO₂, in space group 136"}, "method": {"name": "r²SCAN without spin–orbit coupling, with a core electron taken out of one atom in a supercell of 64 atoms, and the valence electrons relaxed (ΔSCF). Our own script subtracts the reference crystal's result", "program": "VASP 6.6.1, with our DFT code and pydefect 0.10.1 for a charged supercell's images", "known_error": "Our only tests on magnets were ten lines of Fe, Co, Ni, NiO, Co₃Sn₂S₂, CuBi₂O₄ and VN (to which r²SCAN gives moments), of which divalent Cu's lay 1.5 eV below the measured one, and the others from 0.7 below to 0.4 above, while in ionic oxides without moments most lines were about 1 eV too high."}, "notes": ["The spins were started in the crystal's antiferromagnetic order. The reference, IrO₂, is calculated with no moments allowed, so any shift includes what the moments themselves do.", "The hole leaves the supercell charged. The screening part includes a correction of +0.37 eV for its periodic images, with the electrons' permittivity of 3.6 to 10.5 that our DFT code gives in PBEsol+U.", "Counted from the valence band's top, as the known error's measurements of such crystals are too, a shift tells as much of that top as of the atom's charge. Counted from the Fermi level, as most spectra are, the line would lie higher by up to that top's real distance from the conduction band. The top is r²SCAN's, whose error differs between kinds of state, so a small shift between two crystals with unlike tops may be the functional's.", "The sites of O are numbered as the structure lists them, and a value without a site is the mean over its atoms.", "A positive shift is a higher binding energy than the reference's. The initial-state part is from the level's depth in the ground state, and the screening part is positive where the hole is screened less well than in the reference. Satellites, vibrations and surfaces are left out.", "The level's depth is from the crystal's own cell, and the screening part from two runs of the supercell with the same settings, with the hole and without. There the hole's atom is a species of its own, and the others may have softer PAW files.", "The reference was calculated at its measured structure.", "The remaining notes are on the crystal's structure and ground state.", "r²SCAN can choose the wrong magnetic order, or give one to a crystal that really has none."], "caution": "The crystal's structure or ground state is in some doubt; see the notes after the results.", "structure": {"cell": {"a": 3.591, "b": 16.225, "c": 3.913}, "sites": [["Sr", "4c", 0, 0.168, 0.25], ["Cu", "4c", 0, 0.4385, 0.25], ["O", "4c", 0, 0.3211, 0.25], ["O", "4c", 0, 0.5554, 0.25]], "relaxed_in": "r²SCAN", "starting_structure": "a calculated one from the Materials Project"}, "values": {"binding_energy_from_the_valence_band_top_eV": 528.86, "binding_energy_shift_eV": -1.14, "initial_state_part_eV": -2.08, "screening_part_eV": 0.94, "binding_energy_from_the_valence_band_top_by_site_eV": {"O1": 528.6, "O2": 529.11}, "binding_energy_shift_by_site_eV": {"O1": -1.4, "O2": -0.89}, "initial_state_part_by_site_eV": {"O1": -2.47, "O2": -1.69}, "screening_part_by_site_eV": {"O1": 1.08, "O2": 0.8}, "counted_from": "the valence band's top", "reference_counted_from": "the Fermi level"}, "ground_state": {"method": "r²SCAN", "program": "our DFT code", "energy_above_hull_meV_per_atom": 0, "magnetic_order": "antiferromagnetic"}, "notes_on_the_results": {"notes": ["The remaining notes are on the crystal's structure and ground state.", "Without a U, the gap in r²SCAN of a compound with moments on an open d shell can be several times too narrow."]}, "run_times": {"this_property": ["Our DFT code, PBEsol+U DFPT permittivity and Born charges with their ground state (16 atoms, 168 k-points, 800-point k-mesh for the field's response in a reduced basis, spin-polarised): 15 min on 32 vCPUs (Intel Xeon).", "pydefect, image-charge correction: 2 s on 4 vCPUs (AMD EPYC).", "Its runs, timed or not, include those on its reference."]}}